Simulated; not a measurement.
{"formula": "ScIr2Si", "space_group": "Cmcm", "property": "Bader charges", "method": {"name": "r²SCAN, with Bader's analysis of the density", "program": "our DFT code", "known_error": "In our tests on over 100 crystals, our DFT code's and VASP's mean charges of an element differed by 0.01 e in the median, and by about 0.3 e at most, in perchlorates, where our DFT code's match a calculation with all the electrons."}, "notes": ["A Bader charge is not an oxidation state: in a salt it's usually smaller, and in an alloy it also counts how the atoms share the space.", "Our own script averages the atoms' charges, and gives any maximum of the density on a bond between two like atoms of a non-metal or metalloid to those atoms.", "Electrons between the atoms, as in an electride, count as an atom's unless the density has a maximum there.", "The values leave out spin–orbit coupling."], "caution": "The crystal's structure or ground state is in some doubt; see the notes after the results.", "structure": {"cell": {"a": 3.688, "b": 9.632, "c": 6.879}, "sites": [["Sc", "4c", 0, 0.0578, 0.25], ["Ir", "8f", 0, 0.3618, 0.0456], ["Si", "4c", 0, 0.7765, 0.25]], "relaxed_in": "r²SCAN", "starting_structure": "a calculated one from the Alexandria database"}, "values": {"mean_charges_e": {"Sc": 1.66, "Ir": -1.31, "Si": 0.96}, "mean_basin_volumes_Å3": {"Sc": 9.8, "Ir": 20.8, "Si": 9.7}}, "ground_state": {"method": "r²SCAN", "program": "our DFT code", "energy_above_hull_meV_per_atom": 123, "magnetic_order": "none"}, "notes_on_the_results": {"notes": ["The remaining notes are on the crystal's structure and ground state.", "Started from a learned potential's guess instead, DFT relaxes the crystal into another form, with space group Cmcm and 14.99 Å³ per atom, which is 22 meV per atom lower, and which the energy above the hull doesn't count."]}, "run_times": {"this_property": ["Our DFT code, r²SCAN single point with Bader charges (8 atoms, 750 k-points): 46 s on 4 vCPUs (Intel Xeon)."]}}